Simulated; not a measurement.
{"formula": "La3AuN", "space_group": "P4/mbm", "property": "optical response and colour of a metal", "method": {"name": "r²SCAN+rVV10", "program": "dft", "known_error": "In our tests on 21 metals, its reflectance near 633 nm missed the measured one by 4 percentage points in the median, but by 19 to 28 in copper, TiN and AuAl₂, and in an earlier test by 38 in VN."}, "notes": ["The spectrum is that of independent particles, without local fields or spin–orbit coupling. The free electrons' damping isn't calculated, but taken as 0.1 eV. The transitions between bands are smeared by 0.1 eV, and their lifetimes, which would smooth peaks and dips, are left out.", "A reflectance is a flat surface's at normal incidence, and the colour is that of its mirror reflection in daylight. They and ε are means over polarisations. The film is free-standing and has that mean ε, and the sunlight is AM1.5G. The sphere is far smaller than the wavelength, and a value for a range is a mean over photon energy.", "r²SCAN+rVV10 puts the filled d bands of Au too high, so any transitions from them begin too low, in a true metal by some tenths of an eV. r²SCAN+rVV10 misplaces the f levels of La, so the transitions from or to them are unreliable.", "The lowest plasmon is taken as the first energy at which ε₁ rises through zero with an ε₂ under 2, or under 5 if that zero is sharp. The strongest peak of energy loss can lie far higher. Over 8 eV ε₁ often grazes zero, so the plasmon can be many eV wide, and another zero could have counted. Its energy hasn't been tested against measurement."], "caution": "The crystal's structure or ground state is in some doubt; see the notes after the results.", "values": {"unscreened_plasma_energy_of_free_electrons_eV": 3.62, "least_unscreened_plasma_energy_over_polarisations_eV": 3.23, "polarisation_of_plasmon_and_onset": "along c", "lowest_plasmon_eV": 11.8, "interband_onset_eV": null, "reflectance_percent": {"450 nm": 43, "550 nm": 51, "633 nm": 54, "650 nm": 54}, "permittivity_at_633_nm": {"ε1": -3.9, "ε2": 13}, "interband_ε2": {"0.5 eV": 70, "0.75 eV": 39, "1 eV": 25, "1.25 eV": 22, "1.5 eV": 16, "2 eV": 12, "3 eV": 6.0, "5 eV": 7.0}, "plasmonic_quality_−ε1/ε2_at_633_nm": 0.3, "colour_CIELAB": {"L*": 77, "a*": -1, "b*": 8, "C*": 9}, "sunlight_absorbed_by_an_opaque_piece_percent": 44, "daylight_through_a_10_nm_film_percent": 38, "width_of_hyperbolic_range_eV": 0.0, "absorption_of_a_small_sphere_in_water_um2_per_um3": {"400 to 700 nm": 29, "700 to 1350 nm": 7.0}, "mean_interband_ε2_from_800_to_2500_nm": 31}, "structure": {"cell": {"a": 7.009, "c": 5.117}, "sites": [["La", "2a", 0, 0, 0], ["La", "4h", 0.1879, 0.6879, 0.5], ["Au", "2d", 0, 0.5, 0], ["N", "2b", 0, 0, 0.5]], "relaxed_in": "r²SCAN+rVV10", "starting_structure": "a calculated one from the Alexandria database"}, "ground_state": {"method": "r²SCAN+rVV10", "program": "dft", "energy_above_hull_meV_per_atom": 56, "magnetic_order": "none"}, "notes_on_the_results": {"notes": ["The free electrons' plasma energy is 3.62 eV (3.2 across c and 4.3 along c). The plasmon is given for light polarised along c, where the crystal conducts best. That polarisation's ε₁ first rises through zero at 3.39 eV, but with an ε₂ of 3.8 that is too damped to count as a plasmon. With such a loss a zero counts only if its width is under a fifth of its energy, and this one's width is 1.42 eV. The lowest zero that is sharp, or has little loss, is the plasmon at 11.80 eV.", "Up to 8 eV, the mean ε₂ of the transitions between bands has a local peak of 8.1 at 4.8 eV. For light polarised along c, the ε₂ of the transitions between bands is already over 1 at 0.3 eV, the lowest energy that is looked at, so no onset is given. A clear window, in which it stays under 1 just above the plasmon, is looked for only where the plasmon lies under 5 eV.", "At 633 nm, depending on the polarisation, it reflects 51% across c and 58% along c, a contrast of 6 points by the unrounded values.", "Between 0.5 and 5 eV, a small sphere of it in water absorbs with its most prominent peak at 3.12 eV, where its cross-section for each volume is 46 μm² per μm³ and ε is −1.2 + 4.7i for the polarisation that absorbs most. By 5 eV that cross-section has risen further, to 60. The sphere's plasmon needs ε₁ near −3.5 and a small ε₂.", "From 6.65 eV to 7.18 eV, ε₁ is negative for one polarisation and positive for another, and that is the widest of several such stretches. But to count as hyperbolic it has to be larger in size than ε₂ in both, and no such range is 0.05 eV wide. Within that stretch it comes nearest at 7.09 eV, where ε is −0.59 + 4.6i across c and 0.79 + 6.1i along c.", "The remaining notes are on the crystal's structure and ground state.", "The crystal lies 56 meV per atom above another structure of this formula, one from OQMD in space group Pnma."]}, "run_times": {"this_property": ["r²SCAN+rVV10 single point with independent-particle optics (10 atoms, 216 k-points, 202 bands, k·p interpolation between the k-points): 3.4 min on 4 vCPUs (Intel Xeon)."]}}